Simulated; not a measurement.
{"formula": "RbKSnCl4", "space_group": "I4mm", "property": "orbital make-up of the electronic states", "method": {"name": "r²SCAN+rVV10, with Löwdin's projections of the states", "program": "our DFT code", "known_error": "In our tests on 61 crystals, our DFT code and VASP agreed within 0.05 eV on a centre and 1 point on a share nine times in ten, but another choice of orbitals often changes a share by 10 to 60% of itself, and typically moves a centre by 0.1 eV, or by 0.3 for an early metal's d and 0.7 for a metal's p."}, "notes": ["Our DFT code projects the states on free atoms' orbitals, made orthogonal by Löwdin's method, and our own script averages over energy, so counts and shares are approximate.", "A shell's centre is the mean energy of the middle 80% of its filled states, over all its element's atoms, and its marks are the means around their 10% and 90% points. Its count includes its share of the bonds, so a formally empty shell has one too.", "Energies are from the valence-band top, and states are counted down to −17 eV. A shell may have gaps between its marks, so its centre is a mean and needn't be a level. Weight in a distant band can pull a mark far out, and the centre too.", "The shares of the highest filled and the lowest empty state are means over any states that are degenerate with them. Those within 0.3 eV can differ, since a flatter band nearby can outweigh that state.", "The rest of the states lies in shells that aren't named, such as most elements' outer s, or in no orbital, as between the atoms. Most metals' empty p shells aren't projected on, so their neighbours' counts and shares take in part of that weight.", "These states are calculated without spin–orbit coupling, which would split Rb 4p and Sn 5p.", "The remaining notes are on the crystal's structure and ground state.", "The gap of a halide in r²SCAN+rVV10 is typically 25 to 35% too narrow, by our tests.", "With spin–orbit coupling a gap in r²SCAN+rVV10 is usually too narrow, so it needn't be nearer the real one than the gap without."], "values": {"filled_shells": {"Rb 4p": {"electrons_per_atom": 6.0, "centre_eV": -11.67, "lower_mark_eV": -11.7, "upper_mark_eV": -11.6}, "K 3p": {"electrons_per_atom": 6.0, "centre_eV": -14.5, "lower_mark_eV": -14.6, "upper_mark_eV": -14.4}, "Sn 5s": {"electrons_per_atom": 1.9, "centre_eV": -5.62, "lower_mark_eV": -9.9, "upper_mark_eV": -1.0}, "Sn 5p": {"electrons_per_atom": 1.4, "centre_eV": null, "lower_mark_eV": null, "upper_mark_eV": -3.0}, "Cl 3p": {"electrons_per_atom": 5.6, "centre_eV": -3.8, "lower_mark_eV": -5.5, "upper_mark_eV": -2.8}}, "shares_within_0.3_eV_of_the_valence_band_top_percent": {"Cl 3p": 50, "Sn 5s": 41, "Sn 5p": 6, "the rest": 4}, "shares_within_0.3_eV_of_the_conduction_band_bottom_percent": {"Sn 5p": 78, "Cl 3p": 6, "Sn 5s": 1, "the rest": 16}, "shares_of_the_highest_filled_state_percent": {"Cl 3p": 53, "Sn 5s": 43, "Sn 5p": 2, "the rest": 2}, "shares_of_the_lowest_empty_state_percent": {"Sn 5p": 79, "Cl 3p": 3, "the rest": 18}}, "structure": {"cell": {"a": 5.456, "c": 16.166}, "sites": [["Rb", "2a", 0, 0, 0], ["K", "2a", 0, 0, 0.2747], ["Sn", "2a", 0, 0, 0.6386], ["Cl", "2a", 0, 0, 0.4609], ["Cl", "2a", 0, 0, 0.8056], ["Cl", "4b", 0, 0.5, 0.1452]], "relaxed_in": "r²SCAN+rVV10", "starting_structure": "a calculated one from the Alexandria database"}, "ground_state": {"method": "r²SCAN+rVV10", "program": "our DFT code", "energy_above_hull_meV_per_atom": 93, "magnetic_order": "none"}, "notes_on_the_results": {"notes": ["Part of Sn 5p lies far down, among the s bands, which pull its lower mark down to −16.5 eV, and can pull its centre too, which comes out at −6.94 eV, so neither is given as a value.", "The highest energy at which Rb 4p holds most of the states is −11.63 eV, and the next band begins 2.75 eV above that. The highest energy at which K 3p holds most of the states is −14.38 eV, and the next band begins 2.65 eV above that."]}, "run_times": {"this_property": ["Our DFT code, r²SCAN+rVV10 single point with density of states (7 atoms, 5×5×5 k-mesh, 11×11×11 k-mesh for the density of states): 29 s on 16 vCPUs (Intel Xeon)."]}}